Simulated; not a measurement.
{"formula": "La2CoGeO6", "space_group": "P2_1/c", "property": "magnetic ordering temperature, exchange couplings and magnons", "method": {"name": "r²SCAN+U (U = 2.3 eV on Co) fit to collinear orders' energies, with a classical Monte Carlo", "program": "The DFT code and UppASD 6.0.2", "known_error": "On oxides and fluorides with a U it was mostly too low, and came within a quarter of the measured ordering temperature for 7 of 9 in our first test but only 1 of 11 in a second, where it gave 0.1 to 2 times the measured one, and it was far too high for a ferromagnetic iodide."}, "notes": ["The couplings are from the energies of collinear orders, with the relaxed crystal held. 17 runs were made, in cells of up to 40 atoms. The k-meshes have 16 to 36 points.", "The Curie–Weiss temperature is much rougher than an ordering temperature, and can have the wrong sign where couplings compete.", "A coupling's neighbours are the number of such pairs that an atom of its first site has, on average.", "With the same couplings, quantum spins S would have mean-field and Curie–Weiss temperatures (S + 1)/S times as large as these classical ones.", "With a U the couplings and magnons may still be too strong. Classical spins order too low, which can hide that in the temperature.", "The remaining notes are on the crystal's structure and ground state.", "In our tests on oxides, the gap in r²SCAN with a U missed measured ones by 0.5 eV on average, and was about as often too wide as too narrow.", "r²SCAN+U can choose the wrong magnetic order, or give one to a crystal that really has none."], "caution": "Some of these results are doubtful; see the notes after them.", "values": {"neel_temperature_K": 10, "mean_field_temperature_K": 20, "curie_weiss_temperature_K": -44, "model_keeps_the_order": true, "magnon_bandwidth_meV": 5.6, "fastest_magnon_speed_km_per_s": 3.3, "mean_spins_with_what_they_induce_μB": {"Co": 3.0}, "chief_couplings": [{"pair": "Co–Co", "distance_Å": 5.52, "neighbours": 4, "spins": "half opposed", "J_meV": -0.88}, {"pair": "Co–Co", "distance_Å": 5.54, "neighbours": 4, "spins": "opposed", "J_meV": -1.24}, {"pair": "Co–Co", "distance_Å": 5.54, "neighbours": 4, "spins": "half opposed", "J_meV": -0.77}, {"pair": "Co–Co", "distance_Å": 7.81, "neighbours": 2, "spins": "parallel", "J_meV": 0.04}, {"pair": "Co–Co", "distance_Å": 7.84, "neighbours": 2, "spins": "parallel", "J_meV": 0.09}]}, "structure": {"cell": {"a": 5.538, "b": 5.543, "c": 9.548, "beta": 125.14}, "sites": [["La", "4e", 0.2569, 0.0307, 0.7504], ["Co", "2a", 0, 0, 0], ["Ge", "2d", 0.5, 0, 0.5], ["O", "4e", 0.1887, 0.0123, 0.2625], ["O", "4e", 0.2722, 0.7087, 0.0386], ["O", "4e", 0.3344, 0.2307, 0.0404]], "relaxed_in": "r²SCAN+U (U = 2.3 eV on Co)", "starting_structure": "a calculated one from the Alexandria database"}, "ground_state": {"method": "r²SCAN+U", "program": "dft", "energy_above_hull_meV_per_atom": 0, "magnetic_order": "antiferromagnetic"}, "notes_on_the_results": {"notes": ["They are fitted to E = −Σ J e·e over pairs of unit vectors, so a positive J favours parallel spins. There are 6 couplings, out to 7.8 Å, which take in those of longer bonds. The fit misses the energies by 0.01 meV per spin, where those energies span 8.2 meV per spin.", "All of one atom's couplings add up to: Co +5.22 meV. In such a sum each counts as positive where it favours this order. In the model, parallel spins lie 8.2 meV per spin above this order, with the structure held.", "In the model this order is stable against every small turn, so no spiral, canting or other order lies lower.", "Couplings that oppose this order cancel 39% of those that favour it. The Monte Carlo's figure is sensitive to errors in that share.", "The magnons are from linear spin-wave theory without anisotropy. The lowest branch's long waves travel at up to 1.5 km/s. Another branch, with little or no gap, reaches 3.3 km/s, by the same theory in our own scripts. The second is taken as the magnons' speed."]}, "run_times": {"this_property": ["r²SCAN+U single point, 16 runs (spin-polarised): from 13 s (20 atoms, 36 k-points) to 31 s (40 atoms, 16 k-points) on 16 vCPUs (AMD EPYC), summing to 5.3 min.", "r²SCAN+U single point (20 atoms, 36 k-points, spin-polarised): 21 s on 4 vCPUs (AMD EPYC).", "UppASD, classical Heisenberg Monte Carlo temperature scan with the model's ground state and spin waves (4 spins and 32 couplings per cell, supercells of some thousands of spins): 30 s on 16 vCPUs (AMD EPYC).", "Together these used 94 vCPU-minutes."]}}